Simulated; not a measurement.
{"formula": "FeSe", "space_group": "P4/nmm", "property": "relaxed structure and ground state", "method": {"name": "optB86b-vdW", "program": "VASP 6.6.1", "in_general": "The crystal is relaxed with density functional theory in VASP, a plane-wave PAW code, using optB86b-vdW, a nonlocal van der Waals functional, with spin. DFT starts from a learned potential's guess (PET-MAD or PET-OMat) where that lies near the starting structure, and from the starting structure too where the guess goes far. A few collinear magnetic orders are tried wherever a moment survives, and the relaxation keeps the starting symmetry unless such an order lowers it. All this is at 0 K, for perfectly ordered crystals, without zero-point energy, spin–orbit coupling or a Hubbard U. VASP gives the energies, forces and stresses, and our own optimiser moves the atoms and the cell, with the stress corrected for the finite cutoff.", "caveats": ["This functional's exchange is a GGA's, which makes a magnetic insulator's gap far too narrow, or closes it. In our test rev-vdW-DF2 gave NiCl₂ 1.0 eV, where HSE06 gave 4.2.", "The ground state's runs didn't search the filling of the open d or f shell, so a state of lower energy, perhaps with a gap, may have been missed."]}, "notes": ["This functional's exchange is a GGA's, which makes a magnetic insulator's gap far too narrow, or closes it. In our test rev-vdW-DF2 gave NiCl₂ 1.0 eV, where HSE06 gave 4.2."], "values": {"volume_Å3_per_atom": 18.52, "density_g_per_cm3": 6.04, "band_gap_eV": 0.0, "magnetic_order": "antiferromagnetic", "net_spin_moment_μB_per_formula_unit": 0.0, "largest_atomic_spin_moment_μB": 1.64}, "structure": {"origin_choice": 2, "cell": {"a": 3.636, "c": 5.604}, "sites": [["Fe", "2a", 0.75, 0.25, 0], ["Se", "2c", 0.25, 0.25, 0.2632]], "relaxed_in": "optB86b-vdW", "starting_structure": "a measured one from the Crystallography Open Database", "before_relaxation": {"space_group": "P4/nmm", "origin_choice": 2, "cell": {"a": 3.774, "c": 5.522}, "sites": [["Fe", "2a", 0.75, 0.25, 0], ["Se", "2c", 0.25, 0.25, 0.2653]]}}, "measured": ["Measured at 295 K: a = 3.774 Å and c = 5.522 Å (Greenfield et al., Chemistry of Materials, 2014; COD 4002152). The relaxed volume is 5.8% smaller. In the measured cell, the relaxed fractional coordinates put every atom within 0.02 Å of its measured place."], "notes_on_the_results": {"notes": ["Relaxed FeSe: space group P4/nmm, 4 atoms in the primitive cell, 18.52 Å³ per atom, 6.04 g/cm³", "Neighbours: Fe has 4 Se at 2.34 Å and 4 Fe at 2.57 Å [FeSe₄ tetrahedron, angles 102 to 113°]. Se has 4 Fe at 2.34 Å.", "The strongest bonds, judged by their lengths, form layers, and the shortest contact between those is Se–Se at 3.69 Å.", "DFT ends in this structure both from the starting structure and from a learned potential's guess.", "Elemental Fe couldn't be calculated in optB86b-vdW, so there is no formation energy.", "Magnetism: antiferromagnetic, with no net moment. Spins are opposed in half of the Fe–Fe pairs at 2.57 Å and in all at 3.64 Å. The spins form alternating (110) layers, 2.6 Å apart. The moments within atomic spheres, whose radii are about 0.4 of each atom's shortest bond and so grow with it, are Fe ±1.64 μB.", "This is the lowest state found from 23 collinear starts. On one structure close to the final one, rougher runs with fewer k-points give the states these energies in meV per Fe, by the share of Fe–Fe pairs that are opposed: this order (half at 2.57 Å and none at 5.60 Å), −92; half at 2.57 Å and all at 5.60 Å, −91; all at 2.57 Å and none at 5.60 Å, −57; all at 2.57 Å and all at 5.60 Å, −57; parallel (0.2 μB on Fe), 0. With each relaxed and with the full k-points, this state lies 62 meV per Fe below the state without moments. The list leaves out further states, from −0.4 up.", "This order strains the crystal by up to 0.8%, which is averaged out in the structure above.", "Band gap (optB86b-vdW): none, so it is a metal. The density of states at the Fermi level, averaged over about 0.1 eV, is 0.41 per eV per atom."]}, "run_times": {"this_calculation": ["VASP, optB86b-vdW single point, 27 runs (light settings): from 20 s (4 atoms, 288 k-points) to 17 min (8 atoms, 144 k-points, spin-polarised) on 16 vCPUs, summing to 54 min.", "VASP, optB86b-vdW single point, 2 runs (16 atoms, spin-polarised, light settings): 3.4 min (72 k-points) and 4.4 min (96 k-points) on 32 vCPUs (AMD EPYC).", "The learned potential PET-OMat, finite-difference Hessian to precondition DFT's relaxation, 26 runs: from 7 s (8 atoms) to 14 s (4 atoms) on 4 vCPUs (Intel Xeon), summing to 3.8 min.", "VASP, optB86b-vdW relaxation, 26 runs: from 71 s (4 atoms, 256 k-points, 3 steps) to 20 min (8 atoms, 128 k-points, spin-polarised, 8 steps) on 16 vCPUs, summing to 3.5 h.", "VASP, optB86b-vdW single point with band energies (8 atoms, 336 k-points, bands at 165 k-points, spin-polarised): 6.9 min on 16 vCPUs (AMD EPYC).", "Together these used 77 vCPU-hours."]}}